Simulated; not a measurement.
{"formula": "Pd6Cu5Bi", "space_group": "Cmmm", "property": "orbital make-up of the electronic states", "method": {"name": "r²SCAN, with Löwdin's projections of the states", "program": "our DFT code", "known_error": "In our tests on 61 crystals, our DFT code and VASP agreed within 0.05 eV on a centre and 1 point on a share nine times in ten, but another choice of orbitals often changes a share by 10 to 60% of itself, and typically moves a centre by 0.1 eV, or by 0.3 for an early metal's d and 0.7 for a metal's p."}, "notes": ["Our DFT code projects the states on free atoms' orbitals, made orthogonal by Löwdin's method, and our own script averages over energy, so counts and shares are approximate.", "A shell's centre is the mean energy of the middle 80% of its filled states, over all its element's atoms, and its marks are the means around their 10% and 90% points. Its count includes its share of the bonds, so a formally empty shell has one too.", "Energies are from the Fermi level, and states are counted down to −12 eV, or −17 for Bi 6s and Bi 6p. A shell may have gaps between its marks, so its centre is a mean and needn't be a level. Weight in a distant band can pull a mark far out, and the centre too.", "Densities of states are of both spins, and are converged to about 5%, except beside narrow peaks and in dips. Those at the Fermi level are averaged over about 0.1 eV, so beside a steep edge they take in its tail.", "The rest of the states lies in shells that aren't named, such as most elements' outer s, or in no orbital, as between the atoms. Most metals' empty p shells aren't projected on, so their neighbours' counts and shares take in part of that weight.", "These states are calculated without spin–orbit coupling, which would split Bi 6p."], "values": {"filled_shells": {"Pd 4d": {"electrons_per_atom": 9.4, "centre_eV": -2.86, "lower_mark_eV": -4.7, "upper_mark_eV": -1.0}, "Cu 3d": {"electrons_per_atom": 9.8, "centre_eV": -2.23, "lower_mark_eV": -3.9, "upper_mark_eV": -1.0}, "Bi 6s": {"electrons_per_atom": 1.7, "centre_eV": -11.66, "lower_mark_eV": -12.7, "upper_mark_eV": -3.1}, "Bi 6p": {"electrons_per_atom": 3.2, "centre_eV": -4.58, "lower_mark_eV": -6.5, "upper_mark_eV": -1.1}}, "states_at_the_fermi_level_per_eV_per_atom": 0.31, "mean_states_per_eV_per_atom_in_ranges_from_the_fermi_level": {"−1.5 to 0 eV": 1.46, "−0.3 to 0 eV": 0.31, "0 to 0.3 eV": 0.27, "0 to 1.5 eV": 0.3}, "shares_at_the_fermi_level_percent": {"Pd 4d": 36, "Cu 3d": 20, "Bi 6p": 13, "Bi 6s": 2, "the rest": 28}, "states_at_the_fermi_level_per_eV_per_atom_of_its_element": {"Pd 4d": 0.22, "Cu 3d": 0.15, "Bi 6s": 0.082, "Bi 6p": 0.48}}, "structure": {"cell": {"a": 4.067, "b": 12.207, "c": 6.914}, "sites": [["Pd", "4k", 0, 0, 0.2311], ["Pd", "8n", 0, 0.3307, 0.2375], ["Cu", "2b", 0.5, 0, 0], ["Cu", "4i", 0, 0.1678, 0], ["Cu", "4j", 0, 0.1791, 0.5], ["Bi", "2c", 0.5, 0, 0.5]], "relaxed_in": "r²SCAN", "starting_structure": "a calculated one from the Alexandria database"}, "ground_state": {"method": "r²SCAN", "program": "our DFT code", "energy_above_hull_meV_per_atom": 12, "magnetic_order": "none"}, "notes_on_the_results": {"notes": ["Within 1.5 eV of the Fermi level the density of states, per eV and atom and averaged over about 0.1 eV, is highest (3.00) at −1.40 eV. Within 1.5 eV of the Fermi level it is lowest (0.27) at +0.20 eV."]}, "run_times": {"this_property": ["Our DFT code, r²SCAN single point with density of states (12 atoms, 405 k-points, 2,890-point k-mesh for the density of states): 44 s on 16 vCPUs (AMD EPYC)."]}}